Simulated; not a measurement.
{"formula": "Hf3Zr3MnSb2", "space_group": "P-62m", "property": "altermagnetism and spin splitting", "method": {"name": "r²SCAN", "program": "dft", "known_error": "Its classing of a given order agreed with a second analysis for all 137 antiferromagnets in our tests, so it is as sure as the calculated order and structure."}, "notes": ["The values leave out spin–orbit coupling.", "The remaining notes are on the crystal's structure and ground state.", "r²SCAN can give a metal moments that are too large, or that the real one lacks, and can choose the wrong order."], "caution": "The crystal's structure or ground state is in some doubt; see the notes after the results.", "structure": {"cell": {"a": 7.738, "c": 3.701}, "sites": [["Hf", "3f", 0.3978, 0, 0], ["Zr", "3g", 0.7555, 0, 0.5], ["Mn", "1a", 0, 0, 0], ["Sb", "2d", "1/3", "2/3", 0.5]], "relaxed_in": "r²SCAN", "starting_structure": "a calculated one from the Open Quantum Materials Database"}, "values": {"is_altermagnet": false, "largest_spin_moment_within_a_sphere_μB": 2.77}, "ground_state": {"method": "r²SCAN", "program": "dft", "energy_above_hull_meV_per_atom": 84, "magnetic_order": "antiferromagnetic"}, "notes_on_the_results": {"notes": ["In the calculated order, spins are parallel out to 7.40 Å, and opposed in 2/3 of the Mn–Mn pairs at 7.74 Å and in 2/3 at 8.58 Å. The real crystal's pattern can be another.", "It isn't an altermagnet, since a translation takes one spin's atoms to the other's, which makes the two spins' bands the same at every k-point. None of the orders that were searched is one.", "The remaining notes are on the crystal's structure and ground state.", "The crystal lies 84 meV per atom above another structure of this formula, one from OQMD in space group P-62m too but with its atoms arranged differently.", "In its magnetic order, a distortion shifts atoms by up to 0.01 Å, which is averaged out in the structure that is given."]}}